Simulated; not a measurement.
{"formula": "NaNbO3", "space_group": "Pbcm", "property": "band gap", "method": {"name": "HSE06, without phonons or spin–orbit coupling, but for the values that name the coupling", "program": "dft", "known_error": "In our tests on 25 oxides of early transition metals to which it gave 2 to 4 eV, HSE06 missed the measured gap, mostly an edge of absorption, by 0.4 eV on average, and was usually too wide."}, "structure": {"cell": {"a": 5.503, "b": 5.579, "c": 15.452}, "sites": [["Na", "4c", 0.2582, 0.25, 0], ["Na", "4d", 0.2598, 0.2034, 0.25], ["Nb", "8e", 0.2438, 0.724, 0.1252], ["O", "4c", 0.6827, 0.25, 0], ["O", "4d", 0.1812, 0.7752, 0.25], ["O", "8e", 0.0411, 0.0449, 0.1079], ["O", "8e", 0.4579, 0.0337, 0.6428]], "relaxed_in": "r²SCAN", "starting_structure": "a measured one from the Crystallography Open Database"}, "values": {"band_gap_eV": 3.87, "gap_type": "direct", "valence_top_at": "Γ", "conduction_bottom_at": "Γ", "least_direct_gap_eV": 3.87, "band_gap_with_spin_orbit_eV": 3.85}, "measured": ["The measured optical gap is 3.5 eV, at an unstated temperature, by electron energy-loss spectroscopy, on a polycrystal, taken here to be of the form with space group Pbcm (Hu et al., arXiv:2601.04721, 2026).", "A measured optical gap includes the effect of vibrations, which usually narrow it, by as much as 1 eV in the widest gaps. The exciton's binding lowers it too, and only some calculations include that. It can lie above a calculated one where the gap is indirect or forbidden, or where it is read from a Tauc plot, which depends on the kind of transition that is assumed.", "Measured: band gap 3.3 eV (perovskite).", "Measured: band gap 3.4 eV (photoconductivity).", "Measured: band gap 3.78 eV (295 K, spectroscopic ellipsometry).", "Measured: smallest direct gap 4.45 eV (295 K, spectroscopic ellipsometry)."], "ground_state": {"method": "r²SCAN", "program": "dft", "energy_above_hull_meV_per_atom": 0, "band_gap_eV": 2.91, "magnetic_order": "none"}, "notes_on_the_results": {"notes": ["The gap with spin–orbit coupling is HSE06's, less the 0.02 eV that the coupling takes from the gap in r²SCAN on this structure."]}, "run_times": {"this_property": ["HSE06 single point with band energies (40 atoms, 18 k-points, bands at 9 k-points): 46 s on 16 vCPUs (AMD EPYC).", "r²SCAN+SOC single point with band energies (40 atoms, 18 k-points, with a search for the band edges over many further k-points): 30 s on 16 vCPUs (AMD EPYC).", "Together these used 20 vCPU-minutes.", "Of these, the runs added for a study of the band edges with spin–orbit coupling (methods run: r²SCAN+SOC) used 8.0 vCPU-minutes.", "A calculation may also rest on runs that weren't added for it."]}}